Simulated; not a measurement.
{"formula": "YAsSe", "space_group": "P4/nmm", "property": "band gap", "method": {"name": "HSE06, without phonons or spin–orbit coupling", "program": "dft", "known_error": "In our tests HSE06 closed several narrow gaps, of up to 0.3 eV, and an optical one of 0.75 eV. A zero can also be false where the real crystal has a lower symmetry."}, "notes": ["The calculation keeps the crystal's symmetry, so it could miss a gap that needs orbitals or charges to order, or atoms to pair."], "caution": "The crystal's structure or ground state is in some doubt; see the notes after the results.", "structure": {"origin_choice": 2, "cell": {"a": 3.901, "c": 8.783}, "sites": [["Y", "2c", 0.25, 0.25, 0.2783], ["As", "2a", 0.75, 0.25, 0], ["Se", "2c", 0.25, 0.25, 0.6252]], "relaxed_in": "r²SCAN", "starting_structure": "a calculated one from the Alexandria database"}, "values": {"band_gap_eV": 0.0}, "ground_state": {"method": "r²SCAN", "program": "dft", "energy_above_hull_meV_per_atom": 22, "band_gap_eV": 0.0, "magnetic_order": "none"}, "notes_on_the_results": {"notes": ["The valence and conduction bands overlap, by at least 0.31 eV.", "The remaining notes are on the crystal's structure and ground state.", "The crystal lies 22 meV per atom above another structure of this formula, one from the Materials Project in space group Pnma."]}, "run_times": {"this_property": ["HSE06 single point with band energies (6 atoms, 147 k-points, bands at 10 k-points): 20 s on 16 vCPUs (AMD EPYC)."]}}